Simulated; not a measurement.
{"formula": "LiAgSn2Cl6", "space_group": "R3", "property": "relaxed structure and formation energy", "method": {"name": "r²SCAN+rVV10", "program": "dft"}, "notes": ["The values with spin–orbit coupling rest on a further run, with no atom moved. All the others leave it out.", "The hull is built from a list of measured and predicted phases of these elements, in the same method. Most of those were relaxed by a learned potential and then loosely by DFT, which in a few left the potential's cell as it was.", "In our tests the cohesive energies of 22 transition metals missed by 0.4 eV per atom on average, and a compound carries its elements' errors in proportion.", "A label such as Sn1 counts that element's sites, in the structure's order.", "The formation energy is relative to bcc Li, fcc Ag, grey Sn and Cl₂ molecules.", "Our list of phases has no other structure of this formula, so none was compared.", "r²SCAN+rVV10 puts Cu's and Ag's filled d levels too high, so such a compound's gap is typically 1 to 2 eV too narrow, and can close."], "values": {"formation_energy_eV_per_atom": -1.256, "energy_above_hull_meV_per_atom": 35, "cohesive_energy_eV_per_atom": 3.22, "band_gap_eV": 3.63, "gap_is_direct": false, "least_direct_gap_eV": 3.7, "density_g_per_cm3": 3.61, "volume_Å3_per_atom": 25.98, "magnetic_order": "none", "formation_energy_with_spin_orbit_eV_per_atom": -1.249, "band_gap_with_spin_orbit_eV": 3.53, "least_direct_gap_with_spin_orbit_eV": 3.58, "dimensions_of_bonding": 3, "is_polar": true, "nearest_neighbours_Å": {"Li–Cl": 2.5, "Ag–Cl": 2.6, "Sn–Cl": 2.64}, "neighbours": {"Li": "6 Cl (3 at 2.50 and 3 at 2.65 Å) [LiCl₆ octahedron, angles 80 to 100°]", "Ag": "6 Cl (3 at 2.60 and 3 at 2.88 Å) [AgCl₆ octahedron, uneven bonds, angles 78 to 106°]", "Sn1": "6 Cl (3 at 2.64 and 3 at 3.16 Å)", "Sn2": "6 Cl (3 at 2.65 and 3 at 3.12 Å)", "Cl1": "1 Li at 2.50 Å, 2 Sn at 2.65 and 3.16 Å and 1 Ag at 2.88 Å", "Cl2": "1 Ag at 2.60 Å, 2 Sn at 2.64 and 3.12 Å and 1 Li at 2.65 Å"}, "shortest_distances_of_other_pairs_Å": {"Li–Sn": 3.54, "Ag–Sn": 3.61}, "lowest_mixture_of_other_formulas": [{"formula": "SnCl2", "space_group": "Pnma", "share_of_atoms": 0.6, "formation_energy_eV_per_atom": -1.218, "structure_is_from": "the Materials Project"}, {"formula": "AgCl", "space_group": "Fm-3m", "share_of_atoms": 0.2, "formation_energy_eV_per_atom": -0.673, "structure_is_from": "the Materials Project"}, {"formula": "LiCl", "space_group": "Fm-3m", "share_of_atoms": 0.2, "formation_energy_eV_per_atom": -2.126, "structure_is_from": "the Materials Project"}], "energy_above_that_mixture_meV_per_atom": 35}, "structure": {"cell": {"a": 7.12, "c": 17.751}, "sites": [["Li", "3a", 0, 0, 0], ["Ag", "3a", 0, 0, 0.4895], ["Sn", "3a", 0, 0, 0.1993], ["Sn", "3a", 0, 0, 0.6932], ["Cl", "9b", 0.0106, 0.4151, 0.2678], ["Cl", "9b", 0.0453, 0.7498, 0.0999]], "relaxed_in": "r²SCAN+rVV10", "before_relaxation": {"source": "a calculated one from the Alexandria database", "space_group": "R3", "cell": {"a": 7.144, "c": 18.804}, "sites": [["Li", "3a", 0, 0, 0], ["Ag", "3a", 0, 0, 0.4903], ["Sn", "3a", 0, 0, 0.1947], ["Sn", "3a", 0, 0, 0.6892], ["Cl", "9b", 0.0087, 0.3968, 0.2704], ["Cl", "9b", 0.0299, 0.7331, 0.1014]]}}, "notes_on_the_results": {"notes": ["DFT reaches this structure both by itself and after a learned potential has taken the relaxation's first steps. No distortion of lower symmetry was looked for, except any that an order of spins or orbitals brings, so the crystal may be unstable against one.", "Through its 6 Cl, Li shares a face with 1 Sn, edges with 3 Sn, and corners with 6 Ag and 3 Sn. Through its 6 Cl, Ag shares a face with 1 Sn, edges with 3 Sn, and corners with 6 Li and 3 Sn. Through its 6 Cl, Sn1 shares a face with 1 Li, edges with 3 Ag, and corners with 3 Li and 6 Sn (Sn–Cl–Sn 118 to 126°). Through its 6 Cl, Sn2 shares a face with 1 Ag, edges with 3 Li, and corners with 3 Ag and 6 Sn (Sn–Cl–Sn 118 to 126°).", "No moments survive from a start with parallel spins.", "The band gap is indirect, from a point near k = (0.14, 0.01, 0.48) to the zone-boundary point k = (0, 0.5, 1). The least direct gap lies at the zone-boundary point k = (0, 0.5, 1). Here k is in the reciprocal axes of the conventional cell."], "on_the_method": {"known_error": "On compounds with a large volume per atom in our tests, it missed measured formation enthalpies by 0.06 eV per atom and volumes by 1.7% on average. Its competing phases and elements may have used any of our builds. Put on one zero, their energies agreed within 0.13 meV per atom in nine of ten, but about one magnetic run in fifty ended in another state."}}, "run_times": {"relaxation_and_ground_state": ["r²SCAN+rVV10 single point, 4 runs (10 atoms): from 5 s (3×3×3 k-mesh) to 27 s (50 k-points, spin-polarised) on 4 vCPUs, summing to 61 s.", "r²SCAN+rVV10 relaxation (10 atoms, 50 k-points, 9 steps): 11 s on 16 vCPUs (Intel Xeon).", "r²SCAN+rVV10 relaxation (10 atoms, 3×3×3 k-mesh, 7 steps): 8 s on 4 vCPUs (AMD EPYC).", "r²SCAN+rVV10 single point with band energies, 3 runs (10 atoms, 50 k-points): from 7 s (bands at 22 k-points) to 19 s (bands at 42 k-points) on 4 vCPUs, summing to 37 s.", "r²SCAN+rVV10+SOC single point with band energies (10 atoms, 3×3×3 k-mesh, bands at 10 k-points): 9 s on 16 vCPUs (Intel Xeon).", "Together these used 12 vCPU-minutes."]}}